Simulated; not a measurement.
{"layers_of": "Ir", "formula": "Ir", "series": "Only the coverage changes.", "face": "Ir(111)", "about": "Part of a network of reactions for the thermal atomic layer deposition of Ir on itself. The slab was cut from the crystal at rev-vdW-DF2's lattice (a = 3.859 Å), and is 11.1 Å thick, with its lowest 67% of atoms held. In rev-vdW-DF2's tests of this slab with Cl, CO and an adatom, a finer k-mesh than the energies' moved an energy of adsorption by up to 0.02 eV (1.0%), a wider cell (where the site was the same) by 0.05 eV (2.3%), and more held layers by 0.06 eV (2.9%), where the percentages are of those energies' mean size.", "method": "Plane-wave PAW DFT in our DFT code. rev-vdW-DF2 made the structures and vibrations, from starts that learned potentials proposed, and r²SCAN+rVV10, optB88-vdW and RPBE are single points on those structures. optB88-vdW is close kin to rev-vdW-DF2, so their agreement shows little. RPBE has no dispersion, so it binds large fragments too weakly, to the slab and to each other. A star marks what is adsorbed. Energies are electronic, with no zero-point energy unless they say so. PET-MAD ran with D3 dispersion. The slab is Ir96, with its lowest 64 atoms held, in a cell of 1.03 nm² by 27.5 Å, with a dipole correction. Its k-mesh is 2×2 shifted for structures and 3×3 shifted for energies, which are extrapolated from a Gaussian smearing of 0.2 eV. Each energy had a search for lower electronic states. rev-vdW-DF2's also tested for a magnet, and the other methods have spin only where it found one. Each layer is the lowest that was found with every copy whole and touching the slab, and with no atom of the slab over about 1.8 Å from its site. It has to repeat with the cell, so an order that doesn't fit is missed. Copies may not come within bonding distance, of about 1.25 single bonds, except by metal, Si or B atoms, or as bare P. Nothing here tests a layer against breaking up, or against a compound of the film.", "known_errors": ["Against 9 binding energies of H, O and small molecules on Ru, Rh and Ir, derived from measurements, the mean absolute error was 0.33 eV (29% of the mean size) in rev-vdW-DF2, 0.49 (43%) in r²SCAN+rVV10, 0.33 (29%) in optB88-vdW and 0.29 (25%) in RPBE. In rev-vdW-DF2, all of them were too strong. RPBE's error is mostly that of NH₃ and two alkanes, which it binds too weakly or not at all. In rev-vdW-DF2, 7 differences between them of over 0.2 eV (0.61 on average) were 25% off, and 100% had the right sign. So rev-vdW-DF2 missed our pass mark (0.2 eV and 25%, with differences under 50% off and 85% right in sign). Trends between faces are barely tested. No measured case had a halogen, a precursor or a large ligand, or was on Mo or a compound.", "Against the 7 densest layers seen in vacuum on Ru and Rh, the mean absolute error was 0.10 of a layer (17% of the mean size) in rev-vdW-DF2, 0.14 (23%) in r²SCAN+rVV10, 0.10 (17%) in optB88-vdW and 0.08 (14%) in RPBE. Ours end where one more molecule binds by under 30 kT, partly at assumed temperatures, and Cl's and Br's were 56% and 31% too dense in rev-vdW-DF2, though slow sticking may limit the measured ones. Against 2 measured falls of binding with coverage on Ru, the mean absolute error was 0.18 eV (41% of the mean size) in rev-vdW-DF2, 0.15 (34%) in r²SCAN+rVV10, 0.18 (40%) in optB88-vdW and 0.07 (16%) in RPBE. So rev-vdW-DF2 met our pass mark (20% in the layers, and 0.2 eV and 50% in the falls). No measured case was of a large ligand, or on Mo or a compound.", "For 42 random fragments and faces, a search twice as long from another seed differed by 0.010 eV a copy on average over 216 counts (4% of their mean change with coverage), and 0.24 at worst, where no atom of the slab had moved by over 0.8 Å. Where one had, it was 0.037 eV a copy on average over 69 counts (11% of their mean change with coverage), and 0.23 at worst.", "In 54 random cases with no spin in the narrower cells, VASP's r²SCAN+rVV10 gave the changes in a copy's mean energy with coverage within 0.011 eV of this program's on average (2.4% of their mean size), and 0.05 eV at worst."], "search": "At each count the learned potential PET-MAD began 64 to 96 relaxations, of ordered and random arrangements and of changes to the lowest. Another learned potential also ranked the lowest, with short anneals. DFT relaxed up to 4 of each count, and a lower one may exist.", "reaction": "Ir(solid) → Ir*", "how_to_read": "A further copy's energy is the mean for those added since the row before. Structures have z from the clean slab's highest atom. Only the last listed copy vibrates, with everything else still, and it needn't be a typical one.", "clean_face_in_rev-vdW-DF2": {"sides_Å": [[10.91, 0.0], [-5.46, 9.45]], "repeats_of_its_smallest_cell": 16, "work_function_eV": 5.75, "highest_atoms_Å": "Ir 0.00 0.00 -2.18; Ir -1.36 2.36 -2.18; Ir -2.72 4.72 -2.18; Ir -4.09 7.09 -2.18; Ir 2.73 0.00 -2.18; Ir 1.37 2.36 -2.18; Ir 0.00 4.72 -2.18; Ir -1.36 7.09 -2.18; Ir 5.46 0.00 -2.18; Ir 4.10 2.36 -2.18; Ir 2.73 4.72 -2.18; Ir 1.37 7.09 -2.18; Ir 8.19 0.00 -2.18; Ir 6.83 2.36 -2.18; Ir 5.46 4.72 -2.18; Ir 4.10 7.09 -2.18; Ir 0.01 1.57 0.00; Ir -1.35 3.93 0.00; Ir -2.72 6.29 0.00; Ir -4.08 8.66 0.00; Ir 2.74 1.57 0.00; Ir 1.38 3.93 0.00; Ir 0.01 6.29 0.00; Ir -1.35 8.66 0.00; Ir 5.47 1.57 0.00; Ir 4.11 3.93 0.00; Ir 2.74 6.29 0.00; Ir 1.38 8.66 0.00; Ir 8.20 1.57 0.00; Ir 6.83 3.93 0.00; Ir 5.47 6.29 0.00; Ir 4.11 8.66 0.00"}, "layers": [{"copies": 1, "per_nm²": 1.0, "each_further_copy_eV": {"rev-vdW-DF2": 1.83, "r²SCAN+rVV10": 1.93, "optB88-vdW": 1.73, "RPBE": 1.72, "range": "0.21 eV, 12% of their mean size (0.20 eV without RPBE)", "signs": "agree"}, "in_rev-vdW-DF2": {"copies_by_their_bonds": {"Ir to 3 Ir": 1}, "bonds_to_the_slab_Å": {"Ir–Ir": "2.45"}, "mean_bader_charge_e": -0.06, "work_function_eV": 5.27, "largest_move_of_a_slab_atom_Å": 0.16, "the_last_copy's_wavenumbers_cm-1": "91 93 158", "structure_Å": "Ir 5.47 4.72 1.82"}}, {"copies": 4, "per_nm²": 3.9, "each_further_copy_eV": {"rev-vdW-DF2": 0.88, "r²SCAN+rVV10": 0.95, "optB88-vdW": 0.79, "RPBE": 0.75, "range": "0.20 eV, 24% of their mean size (0.16 eV without RPBE)", "signs": "agree"}, "mean_of_all_copies_eV": {"rev-vdW-DF2": 1.12, "r²SCAN+rVV10": 1.2, "optB88-vdW": 1.03, "RPBE": 0.99}, "in_rev-vdW-DF2": {"copies_by_their_bonds": {"Ir to 3 Ir": 4}, "bonds_to_the_slab_Å": {"Ir–Ir": "2.45 to 2.61"}, "to_the_nearest_other_copy_Å": "2.73", "contacts_of_bonding_length_between_copies": {"Ir–Ir": 4}, "mean_bader_charge_e": -0.1, "work_function_eV": 5.09, "largest_move_of_a_slab_atom_Å": 0.16, "the_last_copy's_wavenumbers_cm-1": "84 86 149", "structure_Å": "Ir 9.40 0.87 2.05; Ir -0.15 3.24 2.05; Ir 1.22 5.60 2.05; Ir 2.58 7.96 2.05"}}, {"copies": 6, "per_nm²": 5.8, "each_further_copy_eV": {"rev-vdW-DF2": 0.54, "r²SCAN+rVV10": 0.58, "optB88-vdW": 0.53, "RPBE": 0.53, "range": "0.05 eV, 9% of their mean size (0.05 eV without RPBE)", "signs": "agree"}, "mean_of_all_copies_eV": {"rev-vdW-DF2": 0.92, "r²SCAN+rVV10": 0.99, "optB88-vdW": 0.86, "RPBE": 0.84}, "in_rev-vdW-DF2": {"copies_by_their_bonds": {"Ir to 3 Ir": 6}, "bonds_to_the_slab_Å": {"Ir–Ir": "2.48 to 2.70"}, "to_the_nearest_other_copy_Å": "2.57 to 2.66", "contacts_of_bonding_length_between_copies": {"Ir–Ir": 9}, "mean_bader_charge_e": -0.06, "work_function_eV": 5.23, "largest_move_of_a_slab_atom_Å": 0.15, "the_last_copy's_wavenumbers_cm-1": "111 126 147", "structure_Å": "Ir 6.83 0.76 2.15; Ir 1.37 0.63 2.06; Ir 2.66 7.97 2.09; Ir 9.62 0.60 2.12; Ir 4.03 0.60 2.12; Ir 0.08 7.97 2.10"}}, {"copies": 8, "per_nm²": 7.8, "each_further_copy_eV": {"rev-vdW-DF2": -0.11, "r²SCAN+rVV10": -0.11, "optB88-vdW": -0.08, "RPBE": -0.07, "range": "0.04 eV, of values near zero (0.03 eV without RPBE)", "signs": "agree"}, "mean_of_all_copies_eV": {"rev-vdW-DF2": 0.67, "r²SCAN+rVV10": 0.71, "optB88-vdW": 0.63, "RPBE": 0.61}, "in_rev-vdW-DF2": {"copies_by_their_bonds": {"Ir to 3 Ir": 8}, "bonds_to_the_slab_Å": {"Ir–Ir": "2.62 to 2.65"}, "to_the_nearest_other_copy_Å": "2.59", "contacts_of_bonding_length_between_copies": {"Ir–Ir": 16}, "mean_bader_charge_e": -0.05, "work_function_eV": 5.41, "largest_move_of_a_slab_atom_Å": 0.13, "the_last_copy's_wavenumbers_cm-1": "121 123 143", "structure_Å": "Ir 6.83 0.69 2.14; Ir 1.37 0.69 2.14; Ir 2.73 7.94 2.13; Ir 5.46 7.94 2.13; Ir 9.55 0.69 2.14; Ir -2.72 7.94 2.13; Ir 4.10 0.69 2.14; Ir 0.00 7.94 2.13"}}, {"copies": 10, "per_nm²": 9.7, "each_further_copy_eV": {"rev-vdW-DF2": -0.02, "r²SCAN+rVV10": 0.0, "optB88-vdW": -0.05, "RPBE": -0.03, "range": "0.05 eV, of values near zero (0.05 eV without RPBE)", "signs": "too near zero to tell"}, "mean_of_all_copies_eV": {"rev-vdW-DF2": 0.53, "r²SCAN+rVV10": 0.57, "optB88-vdW": 0.49, "RPBE": 0.48}, "in_rev-vdW-DF2": {"copies_by_their_bonds": {"Ir to 3 Ir": 10}, "bonds_to_the_slab_Å": {"Ir–Ir": "2.54 to 2.73"}, "to_the_nearest_other_copy_Å": "2.59 to 2.63", "contacts_of_bonding_length_between_copies": {"Ir–Ir": 21}, "mean_bader_charge_e": -0.06, "work_function_eV": 5.45, "largest_move_of_a_slab_atom_Å": 0.13, "the_last_copy's_wavenumbers_cm-1": "110 129 138", "structure_Å": "Ir 9.43 0.78 2.15; Ir -2.84 7.99 2.14; Ir 5.43 3.15 2.17; Ir 5.49 7.91 2.17; Ir 2.85 7.89 2.16; Ir 8.06 3.07 2.15; Ir 6.85 5.47 2.18; Ir 4.23 5.59 2.15; Ir 4.18 0.63 2.15; Ir 6.79 0.77 2.17"}}, {"copies": 12, "per_nm²": 11.6, "each_further_copy_eV": {"rev-vdW-DF2": -0.6, "r²SCAN+rVV10": -0.64, "optB88-vdW": -0.56, "RPBE": -0.54, "range": "0.10 eV, 17% of their mean size (0.08 eV without RPBE)", "signs": "agree"}, "mean_of_all_copies_eV": {"rev-vdW-DF2": 0.34, "r²SCAN+rVV10": 0.37, "optB88-vdW": 0.32, "RPBE": 0.31}, "in_rev-vdW-DF2": {"copies_by_their_bonds": {"Ir to 3 Ir": 12}, "bonds_to_the_slab_Å": {"Ir–Ir": "2.61 to 2.72"}, "to_the_nearest_other_copy_Å": "2.62 to 2.68", "contacts_of_bonding_length_between_copies": {"Ir–Ir": 29}, "mean_bader_charge_e": -0.06, "work_function_eV": 5.54, "largest_move_of_a_slab_atom_Å": 0.12, "the_last_copy's_wavenumbers_cm-1": "114 128 149", "structure_Å": "Ir 9.54 0.77 2.18; Ir -2.70 7.89 2.19; Ir 5.47 3.15 2.19; Ir 5.49 7.86 2.20; Ir 2.74 7.90 2.18; Ir 8.10 3.08 2.17; Ir 6.82 5.48 2.19; Ir 4.19 5.59 2.18; Ir 4.10 0.78 2.19; Ir 6.81 0.79 2.21; Ir 0.02 7.99 2.17; Ir 1.35 0.67 2.18"}}, {"copies": 14, "per_nm²": 13.6, "each_further_copy_eV": {"rev-vdW-DF2": -0.72, "r²SCAN+rVV10": -0.77, "optB88-vdW": -0.68, "RPBE": -0.65, "range": "0.12 eV, 17% of their mean size (0.09 eV without RPBE)", "signs": "agree"}, "mean_of_all_copies_eV": {"rev-vdW-DF2": 0.19, "r²SCAN+rVV10": 0.21, "optB88-vdW": 0.17, "RPBE": 0.18}, "in_rev-vdW-DF2": {"copies_by_their_bonds": {"Ir to 3 Ir": 14}, "bonds_to_the_slab_Å": {"Ir–Ir": "2.60 to 2.71"}, "to_the_nearest_other_copy_Å": "2.64 to 2.69", "contacts_of_bonding_length_between_copies": {"Ir–Ir": 37}, "mean_bader_charge_e": -0.06, "work_function_eV": 5.61, "largest_move_of_a_slab_atom_Å": 0.11, "the_last_copy's_wavenumbers_cm-1": "117 127 141", "structure_Å": "Ir 4.10 5.53 2.21; Ir 6.84 5.53 2.21; Ir 2.75 7.85 2.20; Ir -2.72 7.85 2.20; Ir 5.46 3.27 2.19; Ir 0.01 3.12 2.21; Ir -1.36 5.48 2.21; Ir 2.73 3.18 2.20; Ir 8.20 3.17 2.20; Ir 0.02 7.74 2.19; Ir 1.38 5.49 2.21; Ir 9.60 0.77 2.20; Ir 5.47 7.89 2.23; Ir 1.34 0.78 2.19"}}, {"copies": 16, "per_nm²": 15.5, "each_further_copy_eV": {"rev-vdW-DF2": -1.43, "r²SCAN+rVV10": -1.54, "optB88-vdW": -1.32, "RPBE": -1.32, "range": "0.22 eV, 16% of their mean size (0.22 eV without RPBE)", "signs": "agree"}, "mean_of_all_copies_eV": {"rev-vdW-DF2": -0.01, "r²SCAN+rVV10": -0.01, "optB88-vdW": -0.01, "RPBE": -0.01}, "in_rev-vdW-DF2": {"copies_by_their_bonds": {"Ir to 3 Ir": 16}, "bonds_to_the_slab_Å": {"Ir–Ir": "2.69"}, "to_the_nearest_other_copy_Å": "2.73", "contacts_of_bonding_length_between_copies": {"Ir–Ir": 48}, "mean_bader_charge_e": -0.06, "work_function_eV": 5.73, "largest_move_of_a_slab_atom_Å": 0.05, "the_last_copy's_wavenumbers_cm-1": "121 126 134", "structure_Å": "Ir 2.74 3.15 2.23; Ir 6.83 0.78 2.23; Ir 4.10 0.78 2.23; Ir 1.37 5.51 2.23; Ir 9.56 0.78 2.23; Ir -2.72 7.87 2.23; Ir 2.74 7.87 2.23; Ir 0.01 3.15 2.23; Ir 1.37 0.78 2.23; Ir 0.01 7.87 2.23; Ir 5.46 7.87 2.23; Ir -1.36 5.51 2.23; Ir 4.10 5.51 2.23; Ir 5.46 3.15 2.23; Ir 8.19 3.15 2.23; Ir 6.83 5.51 2.23"}}], "denser_layers": "With 17 copies PET-MAD's relaxations left no such layer: a copy rose out of contact with the slab (32 starts). DFT didn't try that count. So the last row is where the search ended, and a real layer may saturate before or after it.", "unevenness": "In rev-vdW-DF2 these counts lie above patches of a thinner and a denser layer: 4 (4.53 eV a cell), 6 (5.63 eV a cell), 8 (5.44 eV a cell), 10 (5.43 eV a cell), 12 (4.25 eV a cell), 14 (2.84 eV a cell). Either the copies gather into islands, or the cell or the search missed a lower arrangement.", "whether_the_methods_agree_on_further_copies": {"margin_eV": 0.05, "on_each_member's_sign": {"agree": 7, "disagree": 0, "too_close_to_tell": 1}, "on_each_pair's_order": {"agree": 27, "disagree": 0, "too_close_to_tell": 1}}, "run_times": ["a search for a fragment's layers with the learned potential PET-MAD (114 atoms): 967 s on 16 vCPUs (AMD EPYC).", "anneals by molecular dynamics, and relaxations with a learned potential, and not DFT, 8 runs (97 to 112 atoms): 85 to 121 s each on one shared H100.", "relaxations with a learned potential, and not DFT, 8 runs (97 to 112 atoms): 1 s each on one shared H100.", "rev-vdW-DF2 relaxation of a slab in our DFT code, 26 runs (96 to 112 atoms): 56 to 239 s each on 16 vCPUs (AMD EPYC).", "rev-vdW-DF2 single point on a slab in our DFT code, with a search for lower electronic states, 10 runs (96 to 112 atoms): 30 to 838 s each on 16 vCPUs (AMD EPYC).", "r²SCAN+rVV10 single point on a slab in our DFT code, with a search for lower electronic states, 9 runs (96 to 112 atoms): 191 to 363 s each on 16 vCPUs (AMD EPYC).", "optB88-vdW single point on a slab in our DFT code, with a search for lower electronic states, 9 runs (96 to 112 atoms): 52 to 109 s each on 16 vCPUs (AMD EPYC).", "RPBE single point on a slab in our DFT code, with a search for lower electronic states, 9 runs (96 to 112 atoms): 39 to 100 s each on 16 vCPUs (AMD EPYC).", "rev-vdW-DF2 force constants of an adsorbate by finite differences in our DFT code, 8 runs (97 to 112 atoms): 121 to 164 s each on 16 vCPUs (AMD EPYC)."]}